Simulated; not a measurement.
{"formula": "BaNpVO6", "space_group": "P312", "property": "magnetic ground state among collinear orders", "method": {"name": "r²SCAN+U (U = 1 eV on Np and 1 eV on V)", "program": "dft", "known_error": "On oxides and halides with a U in our tests, it told rightly whether a magnet has a net moment or is an antiferromagnet in 158 of 184, missed measured ordered moments by 0.3 μB on average, and gave an order to 10 of 11 that really have none."}, "notes": ["The moments are spins alone, and a site's is that within a sphere whose radius is about 0.4 of its atom's shortest bond.", "The values with spin–orbit coupling rest on a further run, with no atom moved and the spins started along c. All the others leave it out. A small change in an actinide's spin doesn't show that the coupling matters little.", "The moments on neptunium are the spins alone, without the orbital moment, which opposes the spin and is usually as large or larger. The real moments on neptunium, and their order, may be quite different, or they may vanish.", "In our tests on oxides, the gap in r²SCAN with a U missed measured ones by 0.5 eV on average, and was about as often too wide as too narrow."], "caution": "Some of these results are doubtful; see the notes after them.", "structure": {"cell": {"a": 5.378, "c": 5.703}, "sites": [["Ba", "1a", 0, 0, 0], ["Np", "1d", "1/3", "2/3", 0.5], ["V", "1f", "2/3", "1/3", 0.5], ["O", "6l", 0.3892, 0.0176, 0.3098]], "relaxed_in": "r²SCAN+U (U = 1 eV on Np and 1 eV on V)", "starting_structure": "a calculated one from the Alexandria database"}, "values": {"magnetic_order": "ferromagnetic", "kind_of_order_is_decided_in_this_method": false, "net_moment_μB_per_formula_unit": 2.0, "magnetisation_T": 0.16, "site_moments_μB": {"Np": 1.2, "V": 0.75, "O": -0.07}, "with_spin_orbit": {"sizes_of_spin_moments_μB": {"Np": 1.1, "V": 0.75}, "net_spin_moment_μB_per_formula_unit": 1.93}, "without_it_on_the_same_k_points": {"sizes_of_spin_moments_μB": {"Np": 1.2, "V": 0.75}, "net_spin_moment_μB_per_formula_unit": 2.0}, "list_of_orders": [{"order": "spins opposed in none of the Np–V pairs at 3.10 Å, all of the Np–Np pairs at 5.70 Å and none of the Np–V pairs at 6.21 Å", "energy_meV_per_magnetic_atom": 0.0}, {"order": "parallel spins", "energy_meV_per_magnetic_atom": 0}, {"order": "spins opposed in 1/3 of the Np–V pairs at 3.10 Å, all of the Np–Np pairs at 5.70 Å and 2/3 of the Np–V pairs at 6.21 Å", "energy_meV_per_magnetic_atom": 14.3}, {"order": "Np opposed to V (spins opposed in all of the Np–V pairs at 3.10 Å, none of the Np–Np pairs at 5.70 Å and all of the Np–V pairs at 6.21 Å) (0.9 μB on Np)", "energy_meV_per_magnetic_atom": 43}]}, "ground_state": {"method": "r²SCAN+U", "program": "dft", "energy_above_hull_meV_per_atom": 144}, "notes_on_the_results": {"notes": ["By their coarse meshes of k-points, the list's energies can be several meV off.", "The magnetic order is undecided, since the lowest states are too close to rank with confidence. One of them has opposed spins and no net moment, and the values are for another.", "This is the lowest state found from ten collinear starts. The list's distances and energies, per Np or V atom, are from rougher runs with fewer k-points, on the structure relaxed from parallel spins. With the full k-points, and relaxed only where that promised a gain, the best other state lies within 0.1 meV per Np or V atom of it. The gap depends on the order: in r²SCAN+U and on the same k-points, another state, with opposed spins and no net moment, has a gap that is 0.09 eV wider. The list leaves out further states, from +14.6 up.", "The electrons with a U may settle in several states, and this is the lowest that a search found in this cell."]}}